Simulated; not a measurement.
{"formula": "Hf2Zr3Si4", "space_group": "P2_1/c", "property": "electric field gradients and quadrupole couplings", "method": {"name": "r²SCAN", "program": "dft", "known_error": "In our tests on 74 crystals, 83 quadrupole couplings of various elements lay typically 10% from the measured ones, and within 25% four times in five, though small ones can be far off."}, "notes": ["The gradients are for atoms at rest. Vzz is the tensor's principal value of largest size. A coupling is the size of eQVzz/h, for the isotope's tabulated quadrupole moment Q (Stone, IAEA, INDC(NDS)-0833, 2021). A site's number counts its element's sites in the structure's order.", "Spin–orbit coupling is left out, which can move the gradients at and beside Hf. In our tests it moved some heavy elements' by next to nothing, and Bi's in Bi₂Se₃ by over half."], "caution": "Some of these results are doubtful; see the notes after them.", "structure": {"cell": {"a": 7.078, "b": 7.1, "c": 6.864, "beta": 108.09}, "sites": [["Hf", "4e", 0.3065, 0.1772, 0.4265], ["Zr", "2a", 0, 0, 0], ["Zr", "4e", 0.2527, 0.6827, 0.2543], ["Si", "4e", 0.0174, 0.1243, 0.6269], ["Si", "4e", 0.4218, 0.5255, 0.6391]], "relaxed_in": "r²SCAN", "starting_structure": "a calculated one from the Alexandria database"}, "values": {"sites": {"Hf": {"Vzz_1e21_V_per_m2": -9.07, "asymmetry": 0.82, "Vzz_axis": "towards a neighbouring Si", "isotope": "177Hf", "quadrupole_coupling_size_MHz": 739, "highest_NQR_line_MHz": 147}, "Zr1": {"Vzz_1e21_V_per_m2": -1.99, "asymmetry": 0.41, "isotope": "91Zr", "quadrupole_coupling_size_MHz": 8.47, "highest_NQR_line_MHz": 2.46}, "Zr2": {"Vzz_1e21_V_per_m2": -2.87, "asymmetry": 0.88, "isotope": "91Zr", "quadrupole_coupling_size_MHz": 12.2, "highest_NQR_line_MHz": 3.3}, "Si1": {"Vzz_1e21_V_per_m2": 2.77, "asymmetry": 0.91}, "Si2": {"Vzz_1e21_V_per_m2": -3.77, "asymmetry": 0.45}}}, "ground_state": {"method": "r²SCAN", "program": "dft", "energy_above_hull_meV_per_atom": 56, "magnetic_order": "none"}, "notes_on_the_results": {"notes": ["At Zr1, Zr2, Si1 and Si2, a coarser mesh of k-points may change the gradient by up to a quarter, or by 0.04 × 10²¹ V/m² where it is small.", "Where the asymmetry is near 1, Vzz's sign and axis say little."]}, "run_times": {"this_property": ["r²SCAN single point with electric field gradients, 2 runs (18 atoms): 23 s (280 k-points) and 27 s (576 k-points) on 16 vCPUs."]}}